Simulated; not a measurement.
{"formula": "NbV2W3", "space_group": "C2/m", "property": "relaxed structure and formation energy", "method": {"name": "r²SCAN", "program": "our DFT code", "known_error": "On alloys and other crystals with few anions or none in our tests, it missed measured formation enthalpies by 0.05 eV per atom and volumes by 1.5% on average. Its competing phases and elements may have used any of our builds. Put on one zero, their energies agreed within 0.13 meV per atom in nine of ten, but about one magnetic run in fifty ended in another state."}, "notes": ["A learned potential took the relaxation's first steps, and DFT finished it. No distortion of lower symmetry was looked for, except any that an order of spins or orbitals brings, so the crystal may be unstable against one.", "The values with spin–orbit coupling rest on a further run, with no atom moved. All the others leave it out. In our tests on six compounds, our DFT code and VASP differed by 0.01 eV per atom on average in the coupling's effect on the formation energy.", "The hull is built from a list of measured and predicted phases of these elements, in the same method. Most of those were relaxed by a learned potential and then loosely by DFT, which in a few left the potential's cell as it was.", "In our tests the cohesive energies of 22 transition metals missed by 0.4 eV per atom on average, and a compound carries its elements' errors in proportion.", "The states at the Fermi level are averaged over about 0.1 eV.", "A label such as V1 counts that element's sites, in the structure's order.", "The formation energy is relative to bcc Nb, bcc V and bcc W.", "Our list of phases has no other structure of this formula, so none was compared."], "structure": {"cell": {"a": 15.937, "b": 3.135, "c": 8.801, "beta": 123.1}, "sites": [["Nb", "4i", 0.0825, 0, 0.4627], ["V", "4i", 0.2495, 0, 0.8788], ["V", "4i", 0.4114, 0, 0.2793], ["W", "4i", 0.0861, 0, 0.9574], ["W", "4i", 0.2491, 0, 0.3704], ["W", "4i", 0.4163, 0, 0.7944]], "relaxed_in": "r²SCAN", "before_relaxation": {"source": "a calculated one from the Alexandria database", "space_group": "C2/m", "cell": {"a": 16.031, "b": 3.157, "c": 8.85, "beta": 123.21}, "sites": [["Nb", "4i", 0.0825, 0, 0.4628], ["V", "4i", 0.2495, 0, 0.8791], ["V", "4i", 0.4114, 0, 0.28], ["W", "4i", 0.0863, 0, 0.9572], ["W", "4i", 0.2491, 0, 0.3703], ["W", "4i", 0.4164, 0, 0.7944]]}}, "values": {"formation_energy_eV_per_atom": -0.03, "energy_above_hull_meV_per_atom": 58, "cohesive_energy_eV_per_atom": 6.64, "band_gap_eV": 0.0, "states_at_fermi_level_per_eV_per_atom": 0.78, "unenhanced_sommerfeld_coefficient_mJ_per_K2_per_mol_of_atoms": 1.84, "density_g_per_cm3": 13.46, "volume_Å3_per_atom": 15.35, "magnetic_order": "none", "formation_energy_with_spin_orbit_eV_per_atom": -0.019, "band_gap_with_spin_orbit_eV": 0.0, "states_at_fermi_level_with_spin_orbit_per_eV_per_atom": 0.8, "dimensions_of_bonding": 3, "is_polar": false, "nearest_neighbours_Å": {"V–W": 2.62, "V–V": 2.64, "W–W": 2.71, "Nb–V": 2.72}, "neighbours": {"Nb": "5 V (2 at 2.72, 2 at 2.77 and 1 at 3.14 Å), 6 W (2 at 2.74, 2 at 2.76 and 2 at 3.17 Å) and 3 Nb (1 at 3.04 and 2 at 3.14 Å)", "V1": "7 V (4 at 2.64 to 2.66 and 3 at 3.03 to 3.14 Å), 6 W (4 at 2.70 to 2.71 and 2 at 3.04 to 3.13 Å) and 1 Nb at 3.14 Å", "V2": "4 W (2 at 2.62, 1 at 3.10 and 1 at 3.15 Å), 6 V (2 at 2.66 and 4 at 3.03 to 3.33 Å) and 4 Nb (2 at 2.72 and 2 at 2.77 Å)", "W1": "5 V (2 at 2.62, 2 at 2.70 and 1 at 3.04 Å), 8 W (4 at 2.71 to 2.76 and 4 at 3.11 to 3.22 Å) and 1 Nb at 3.17 Å", "W2": "3 V (2 at 2.71 and 1 at 3.10 Å), 8 W (4 at 2.71 to 2.76 and 4 at 3.11 to 3.19 Å) and 3 Nb (2 at 2.74 and 1 at 3.17 Å)", "W3": "10 W (6 at 2.71 to 2.76 and 4 at 3.11 to 3.19 Å), 2 Nb at 2.76 Å and 2 V at 3.13 and 3.15 Å"}, "lowest_mixture_of_other_formulas": [{"formula": "VW2", "space_group": "I4/mmm", "share_of_atoms": 0.571, "formation_energy_eV_per_atom": -0.096, "structure_is_from": "OQMD"}, {"formula": "Nb2V3W", "space_group": "R-3m", "share_of_atoms": 0.286, "formation_energy_eV_per_atom": -0.089, "structure_is_from": "Alexandria"}, {"formula": "NbW", "space_group": "Fd-3m", "share_of_atoms": 0.143, "formation_energy_eV_per_atom": -0.058, "structure_is_from": "OQMD"}], "energy_above_that_mixture_meV_per_atom": 58}, "notes_on_the_results": {"notes": ["No lower state came from starting with parallel or opposed spins."]}, "run_times": {"relaxation_and_ground_state": ["The learned potential PET-OMat, first guess at the structure, which DFT may not use (12 atoms): 8 s on 4 vCPUs (Intel Xeon).", "Our DFT code, r²SCAN single point, 2 runs (12 atoms): 20 s (48 k-points, spin-polarised) and 21 s (192 k-points, light settings) on 4 vCPUs (Intel Xeon).", "Our DFT code, r²SCAN single point, 17 runs: from 9 s to 57 s (both of those: 12 atoms, 192 k-points, spin-polarised, light settings) on 16 vCPUs, summing to 5.5 min.", "Our DFT code, r²SCAN relaxation, 2 runs (12 atoms): 17 s (216 k-points, 6 steps) and 35 s (540 k-points, 5 steps) on 16 vCPUs (AMD EPYC).", "Our DFT code, r²SCAN single point with band energies (12 atoms, 300 k-points, bands at 314 k-points): 23 s on 16 vCPUs (AMD EPYC).", "Our DFT code, r²SCAN single point with density of states (12 atoms, 120 k-points, 960-point k-mesh for the density of states): 11 s on 16 vCPUs (AMD EPYC).", "Our DFT code, r²SCAN+SOC single point with density of states (12 atoms, 120 k-points, 960-point k-mesh for the density of states): 46 s on 16 vCPUs (AMD EPYC).", "Together these used 2.1 vCPU-hours."]}}